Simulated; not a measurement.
{"formula": "NpGa3", "space_group": "Pm-3m", "property": "Mössbauer parameters", "of": {"nucleus": "237Np"}, "method": {"name": "r²SCAN", "program": "dft", "known_error": "In our tests its isomer shifts missed 6 measured ones by 6 mm/s on average, of a range of 92."}, "notes": ["The parameters are for atoms at rest. They are calculated with harder PAW data than usual. Velocities are for the γ ray of 59.54 keV. The coupling is eQVzz, for the ground level's tabulated quadrupole moment Q of +3886 mb (Stone, IAEA, INDC(NDS)-0833, 2021).", "The isomer shift is against NpAl₂, from the density at the nucleus by a straight line that is fitted to the measured shifts of 6 sites. So few sites, of which only one is in a metal, make the known error itself unsure. The one of Np(VI) was missed by 16 mm/s when it was left out of the fit. We haven't compared this nucleus's calculated couplings with measured ones.", "Spin–orbit coupling is left out, which can move the gradients at and beside Np. In our tests it moved some heavy elements' by next to nothing, and Bi's in Bi₂Se₃ by over half.", "The gradients are those of the magnetic state, whose order, uneven filling of the orbitals or slight distortion can give a site a gradient or an asymmetry that the structure's symmetry forbids.", "The remaining notes are on the crystal's structure and ground state.", "A real form can lie above another if it is made at high pressure or temperature. DFT can also misrank two forms, as r²SCAN puts rutile above anatase, and hcp Co above bcc.", "A partly filled 5f shell has several states in r²SCAN, and a calculation can end in one that is up to 0.1 eV per atom above the lowest, with another gap and another ranking of the magnetic orders. In our tests, r²SCAN's volumes for metals with moments on uranium, plutonium or americium ran from 6% too small to 15% too large.", "The ground state's moments on neptunium are the spins alone, without the orbital moments that spin–orbit coupling brings. The real moments on neptunium, and their order, may be quite different, and in many such metals they vanish.", "DFT can miss strong correlation in the 5f bands of neptunium, so the real states at the Fermi level may be quite different.", "r²SCAN can give a metal moments that are too large, or that the real one lacks, and can choose the wrong order."], "structure": {"cell": {"a": 4.262}, "sites": [["Np", "1a", 0, 0, 0], ["Ga", "3c", 0, 0.5, 0.5]], "relaxed_in": "r²SCAN", "starting_structure": "a measured one from the Crystallography Open Database"}, "values": {"sites": {"Np": {"isomer_shift_mm_per_s": 6, "quadrupole_coupling_mm_per_s": null}}}, "ground_state": {"method": "r²SCAN", "program": "dft", "energy_above_hull_meV_per_atom": 57, "magnetic_order": "antiferromagnetic"}, "notes_on_the_results": {"notes": ["At Np the calculation gives a quadrupole coupling eQVzz of −6.47 mm/s, from Vzz = −3.30 along ⟨100⟩ and η = 0, with Vzz in 10²¹ V/m².", "No quadrupole coupling is given as a value, since the f shell may be partly filled, and this calculation can't be relied on for which of its orbitals are filled.", "No hyperfine field is given, since at Np it usually comes mostly from the 5f electrons' orbital moment, which needs spin–orbit coupling.", "The structure's symmetry would allow no gradient at Np, but the magnetic order, or a distortion too slight to be shown, breaks that symmetry.", "The remaining notes are on the crystal's structure and ground state.", "The crystal lies 57 meV per atom above another structure of this formula, one built by analogy in space group P6_3/mmc."]}, "run_times": {"this_property": ["r²SCAN single point with electric field gradients, 2 runs (8 atoms, spin-polarised, 800 eV cutoff): 43 s (1,296 k-points) and 85 s (2,560 k-points) on 16 vCPUs (AMD EPYC)."]}}